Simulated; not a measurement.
{"formula": "CdZn2S3", "space_group": "Cc", "property": "point defect", "of": {"defect": "F on S's site", "site": ["S", "4a", 0.1386, 0.0947, 0.3946]}, "method": {"name": "HSE06 supercell at one k-point, with the atoms held where r²SCAN left them after a search in PBEsol, and corrected for its size", "program": "VASP 6.6.1, with our DFT code for the band gap and the permittivities, and pydefect 0.10.1 for the correction", "known_error": "Twenty donors' levels were 0.13 eV from measured ones on average, but the eight deeper than 0.1 eV were 0.3 off and the worst 1.2."}, "notes": ["Only the nearest neighbours are listed, so longer bonds may be left out.", "The remaining notes are on the crystal's structure and ground state.", "The gap in r²SCAN is typically 20 to 30% too narrow, by our tests."], "caution": "Some of these results are doubtful; see the notes after them.", "structure": {"cell": {"a": 6.787, "b": 11.804, "c": 6.76, "beta": 109.08}, "sites": [["Cd", "4a", 0, 0.0869, 0], ["Zn", "4a", 0.0004, 0.417, 0.0028], ["Zn", "4a", 0.0017, 0.2547, 0.5038], ["S", "4a", 0.1053, 0.4185, 0.3696], ["S", "4a", 0.1357, 0.2625, 0.8717], ["S", "4a", 0.1386, 0.0947, 0.3946]], "relaxed_in": "r²SCAN", "starting_structure": "a calculated one from the Alexandria database"}, "values": {"host_band_gap_eV": 2.82, "stable_charges": null, "transition_levels": [{"charges": "+1/-1", "above_valence_band_eV": null, "below_conduction_band_eV": null}]}, "ground_state": {"method": "r²SCAN", "program": "our DFT code", "energy_above_hull_meV_per_atom": 10, "magnetic_order": "none"}, "notes_on_the_results": {"notes": ["Charges from +1 to −1 were calculated, in a supercell of 48 atoms whose images lie 10.3 Å apart. There, at one mean-value k-point, away from Γ, VASP relaxed 15 defect structures with PBEsol, and then, with r²SCAN, the best at each charge that the defect held. A relaxation stops, often at its first step in the second functional, once it is predicted to gain under 4 meV more in the first or 8 meV in the second, and that gain is counted. One that runs out of steps may have up to 50 meV left. The size correction (after Kumagai and Oba) uses a static permittivity of 8.8 to 8.9 by axis. Of three sites it is on the one that is lowest at a charge of +1, by 0.19 and 0.22 eV in PBEsol. Its other charges were started only there, and on another site its levels may differ.", "VASP then ran HSE06 on four of the defect's structures and on the perfect cell, with the atoms held. Those are the states that were stable in r²SCAN or might become so, and the hybrid hasn't tested any other charge. The valence-band top is the perfect cell's highest level, moved by r²SCAN's step from its k-point to the true top, and the gap of 2.8 eV is HSE06's by our DFT code.", "As the Fermi level rises through the gap, the defect's charge seems to go from +1 to −1. (+1/−1) isn't settled: at a charge of 0, the study in r²SCAN, with self-interaction taken out, traps its electron, and the hybrid binds it less than that study does, and by under 0.6 eV if at all, on a structure from that study. Whatever that state's energy, the charges +1 and −1 cross 2.26 eV above the valence-band top and 0.55 eV below the conduction-band bottom, so the donor level is at least that deep. The charge of −1 may not be stable at all, since the state at a charge of 0 may lie lower.", "Counting from the valence-band top, the study from r²SCAN's energies, in the same gap, has (+1/0) at 2.10 eV; (0/−1) at 2.22 eV. That study's energy at a charge of 0 isn't plain r²SCAN's, whose self-interaction tends to spread a carrier. The trapped electron's energy is taken from its orbital, as calculated in the same structure without that carrier. Not all of that study's levels are settled.", "At a charge of +1, it has 1 Zn at 2.10 Å and 2 Cd at 2.39 Å, where S had 2 Zn at 2.33 Å and 2 Cd at 2.53 Å (of which 1 Zn is now 3.28 Å away), and lies 0.5 Å off the site. At a charge of −1, it has 2 Zn at 2.00 Å, where S had 2 Zn at 2.33 Å and 2 Cd at 2.53 Å (of which 2 Cd are now 2.79 to 3.09 Å away), and lies 1.2 Å off the site.", "With self-interaction taken out, the study in r²SCAN traps an electron 0.72 eV from the conduction-band bottom, at a charge of 0. Methods can differ by half an eV or more on such a carrier, even on one structure.", "These further numbers aren't settled. A state at a charge of 0 isn't counted, since a carrier is bound less than in r²SCAN with its self-interaction taken out. If it is counted, then by HSE06's own states, at +1, 0 and −1, the metastable (+1/0) lies 0.39 eV below the conduction-band bottom.", "HSE06 often makes so wide a gap too narrow, by a few tenths of an eV or, in the widest, by over 2 eV, so levels may lie further from one edge or both than is given, and one just inside the true gap may be missed."]}, "run_times": {"this_property": ["Our DFT code, r²SCAN single point (12 atoms, 36 k-points): 7 s on 4 vCPUs (AMD EPYC 9R45).", "Our DFT code, HSE06 single point (12 atoms, 36 k-points): 59 s on 16 vCPUs (AMD EPYC).", "Our DFT code, r²SCAN single point with band energies (12 atoms, 80 k-points, bands at 4 k-points): 21 s on 4 vCPUs (AMD EPYC).", "Our DFT code, r²SCAN DFPT Γ-point phonons, permittivity and Born charges with their ground state (12 atoms, 4×4×4 k-mesh, further k-points of its own for the field's response): 87 s on 16 vCPUs (AMD EPYC).", "pydefect, finite-size charge corrections, 23 runs: 2 to 4 s each on 4 vCPUs, summing to 55 s.", "Its runs, timed or not, include those on the perfect crystal, and the semilocal search for the defect's structures."]}}